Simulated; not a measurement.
{"formula": "Ba2Ag4SnBi3", "space_group": "P-4m2", "property": "Bader charges", "method": {"name": "r²SCAN+rVV10, with Bader's analysis of the density", "program": "our DFT code", "known_error": "In our tests on over 100 crystals, our DFT code's and VASP's mean charges of an element differed by 0.01 e in the median, and by about 0.3 e at most, in perchlorates, where our DFT code's match a calculation with all the electrons."}, "notes": ["Sites are numbered by element in the order of the structure's list, and are given only where an element's atoms differ by 0.05 e or more.", "A Bader charge is not an oxidation state: in a salt it's usually smaller, and in an alloy it also counts how the atoms share the space.", "Our own script averages the atoms' charges, and gives any maximum of the density on a bond between two like atoms of a non-metal or metalloid to those atoms.", "Electrons between the atoms, as in an electride, count as an atom's unless the density has a maximum there.", "The values leave out spin–orbit coupling."], "values": {"mean_charges_e": {"Ba": 1.31, "Ag": -0.31, "Sn": -0.09, "Bi": -0.43}, "charges_of_unlike_sites_e": {"Ag1": -0.19, "Ag2": -0.19, "Ag3": -0.42, "Bi1": -0.22, "Bi2": -0.54}, "mean_basin_volumes_Å3": {"Ba": 28.8, "Ag": 23.9, "Sn": 29.4, "Bi": 33.1}}, "structure": {"cell": {"a": 4.856, "c": 11.952}, "sites": [["Ba", "2g", 0, 0.5, 0.2414], ["Ag", "1a", 0, 0, 0], ["Ag", "1b", 0.5, 0.5, 0], ["Ag", "2g", 0, 0.5, 0.6317], ["Sn", "1c", 0.5, 0.5, 0.5], ["Bi", "1d", 0, 0, 0.5], ["Bi", "2g", 0, 0.5, 0.8667]], "relaxed_in": "r²SCAN+rVV10", "starting_structure": "a calculated one from the Alexandria database"}, "ground_state": {"method": "r²SCAN+rVV10", "program": "our DFT code", "energy_above_hull_meV_per_atom": 24, "magnetic_order": "none"}, "run_times": {"this_property": ["Our DFT code, r²SCAN+rVV10 single point with Bader charges (10 atoms, 294 k-points): 41 s on 4 vCPUs (AMD EPYC)."]}}